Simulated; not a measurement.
{"formula": "KSbF6", "space_group": "Ia-3", "property": "point defect", "of": {"defect": "F vacancy"}, "method": {"name": "HSE06 supercell at one k-point, with the atoms held where r²SCAN left them after a search in PBEsol, and corrected for its size", "program": "VASP 6.6.1, with our DFT code for the band gap and the permittivities, and pydefect 0.10.1 for the correction", "known_error": "Seven anion vacancies' levels were 0.5 eV from measured ones on average."}, "notes": ["VASP then ran HSE06 on three of the defect's structures and on the perfect cell, with the atoms held. Those are the states that were stable in r²SCAN or might become so, and the hybrid hasn't tested any other charge. The valence-band top is the perfect cell's highest level, moved by r²SCAN's step from its k-point to the true top, and the gap of 7.8 eV is HSE06's by our DFT code. These values leave out spin–orbit coupling, which hardly changes the ground state's gap.", "The remaining notes are on the crystal's structure and ground state.", "The gap of a halide in r²SCAN is typically 25 to 35% too narrow, by our tests."], "caution": "Some of these results are doubtful; see the notes after them.", "values": {"host_band_gap_eV": 7.79, "stable_charges": [1, 0, -1], "transition_levels": [{"charges": "+1/0", "above_valence_band_eV": 4.68, "below_conduction_band_eV": 3.11}, {"charges": "0/-1", "above_valence_band_eV": 5.59, "below_conduction_band_eV": 2.2}]}, "structure": {"cell": {"a": 10.147}, "sites": [["K", "8a", 0, 0, 0], ["Sb", "8b", 0.25, 0.25, 0.25], ["F", "48e", 0.109, 0.1426, 0.3088]], "relaxed_in": "r²SCAN", "starting_structure": "a calculated one from the Materials Project"}, "ground_state": {"method": "r²SCAN", "program": "our DFT code", "energy_above_hull_meV_per_atom": 0, "magnetic_order": "none"}, "notes_on_the_results": {"notes": ["By its imaginary polar vibration the perfect crystal would distort at 0 K, and these numbers are for the undistorted form.", "Charges from +1 to −1 were calculated, in a supercell of 64 atoms whose images lie 10.1 Å apart. There, at one mean-value k-point, away from Γ, VASP relaxed five defect structures with PBEsol, and then, with r²SCAN, the best at each charge that the defect held. A relaxation stops, often at its first step in the second functional, once it is predicted to gain under 4 meV more in the first or 8 meV in the second, and that gain is counted. One that runs out of steps may have up to 50 meV left. The size correction (after Kumagai and Oba) uses a static permittivity taken as 12.0. In our DFT code's perturbation theory with r²SCAN a polar vibration is imaginary, at 29i cm⁻¹, so the crystal has no static permittivity of its own, and that vibration is taken as real and very soft.", "As the Fermi level rises through the gap, the defect's charge goes from +1 to 0, then −1. (+1/0) lies 4.68 eV above the valence-band top and 3.11 eV below the conduction-band bottom. (0/−1) lies 5.59 eV above the valence-band top and 2.20 eV below the conduction-band bottom.", "Counting from the valence-band top, the study from r²SCAN's energies, in the same gap, has (+1/0) at 4.57 eV; (0/−1) at 5.60 eV.", "At a charge of +1, its nearest Sb (at first 1.89 Å away) moves about 0.5 Å outwards. At a charge of 0, with one unpaired electron and 42% of the atoms' spin on one Sb, its nearest Sb (at first 1.89 Å away) moves about 0.15 Å outwards. At a charge of −1, its nearest Sb (at first 1.89 Å away) moves about 0.35 Å inwards.", "At a charge of −1, HSE06 leaves a force of 0.7 eV/Å, net of any in the perfect cell, on an atom, so that state might gain up to some tenths of an eV by relaxing.", "HSE06 often makes so wide a gap too narrow, by a few tenths of an eV or, in the widest, by over 2 eV, so levels may lie further from one edge or both than is given, and one just inside the true gap may be missed.", "Another form of this crystal is 2 meV per atom lower, so this one may be unstable to a distortion that this supercell can't hold."]}, "run_times": {"this_property": ["Our DFT code, HSE06 single point with band energies (32 atoms, 3×3×3 k-mesh, bands at 1 k-point): 63 s on 16 vCPUs (AMD EPYC).", "Our DFT code, r²SCAN single point with band energies (32 atoms, 32 k-points, bands at 4 k-points): 30 s on 4 vCPUs (Intel Xeon).", "Our DFT code, r²SCAN DFPT Γ-point phonons, permittivity and Born charges with their ground state (32 atoms, 3×3×3 k-mesh, further k-points of its own for the field's response): 54 s on 16 vCPUs (AMD EPYC).", "pydefect, finite-size charge corrections, 6 runs: 2 to 3 s each on 4 vCPUs (AMD EPYC), summing to 13 s.", "Its runs, timed or not, include those on the perfect crystal, and the semilocal search for the defect's structures."]}}